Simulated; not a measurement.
{"material": "amorphous SiO₂/largely crystalline HfO₂ with an oxide layer of 75% W and 25% Rb", "family": "dipole layers between amorphous silica and largely crystalline hafnia", "design": {"dopant": "W", "codopant": "Rb", "share": 25}, "added_cations_1e14_per_cm2": {"Rb": 1.81, "W": 5.44}, "method": "Learned potentials made this structure. NEP89 quenched the two films, and PET-MAD relaxed them, and then, with every mass set to 25 u, melted the middle of the stack at 5000 K, held it at 3200 K for 4.5 ps, cooled it to 1400 K in 9 ps and then to 100 K, and relaxed it. r²SCAN at 500 eV (PAW, Γ point, dipole correction) then relaxed it for up to 12 steps, towards 0.12 eV/Å. Atoms tagged 0 stayed where the potentials put them, and those tagged 2 moved as one body. The undoped stacks' and crystalline oxides' values were calculated beforehand in the DFT code, with the same PAW files. A threshold shift is the vacuum step of a blank, which is the same stack with a layer of HfO₂, less this stack's.", "check_against_measurements": "This method missed its check: for six elements, differences between mean shifts were 0.32 V off, where 0.25 was allowed and predicting no change gives 0.44. That supports a large change's direction, and not its size. The other quantities are unchecked. No measured shift was compared for Rb. No measured shift was compared for W.", "limits": "There is no silicon channel, gate metal or fixed charge, and the layer was put at the interface by hand. The potentials have no explicit long-range electrostatics. PET-MAD's energies favour large dipoles more than r²SCAN's do, so it probably exaggerates differences between layers. The slab's free faces can set its gap. The melt's height is fixed by an assumed volume for each oxide, which the added thickness mostly repeats.", "note": "This is one small glass. Its step scatters from glass to glass by 0.6 to 1.2 V, depending on the layer, so only the mean of many is a prediction. A state's shares are as the DFT code divides it among the atoms, and another division would give other shares.", "zero_of_the_shifts": "The blank only adds HfO₂ to HfO₂, which should shift nothing, yet its vacuum step lies 0.26 ± 0.05 V from that of the stack with no layer, for an unknown cause. So the zero of these shifts is unsure by about that much, and those from the blank were mostly more negative than the measured ones.", "threshold_shift_of_all_cells_V": {"mean": -0.943, "standard_error": 0.091, "cells": 125, "mean_from_the_stack_with_no_layer": -0.665}, "r2SCAN": {"vacuum_step_hafnia_less_silica_eV": 0.068, "slab_gap_eV": 2.863, "highest_filled_state_shares": {"O": 0.95, "Si": 0.0, "Hf": 0.05, "W": 0.0, "Rb": 0.0}, "lowest_empty_state_shares": {"O": 0.39, "Si": 0.0, "Hf": 0.01, "W": 0.59, "Rb": 0.0}, "threshold_shift_V": -1.075, "largest_force_left_eV_per_angstrom": 0.093, "dopants": {"Rb": {"effective_coordination_number": 6.86, "oxygen_bond_angstrom": 2.981, "share_of_its_oxygens_on_Si": 0.29, "share_of_its_oxygens_on_Hf": 0.18}, "W": {"effective_coordination_number": 4.08, "oxygen_bond_angstrom": 1.806, "share_of_its_oxygens_on_Si": 0.0, "share_of_its_oxygens_on_Hf": 0.41}}, "Si_O_Si_bridges": 48, "oxygens_on_one_Si": 0, "O_O_bonds": 0}, "structure_from_the_learned_potentials": {"cell_angstrom": [10.5, 10.5, 30.0], "elements": "O Si O Si O O O O O O Si O Si O O O O Si O Si O O O Si O O Si O O O O Si Si Si O O Si O Si O O O O O O O Si Si Si O Si O Si Si O Si O O O O Si O Si Si O O O O O O Si O O Hf O O Hf Hf Hf Hf O Hf O O Hf O Hf Hf Hf Hf O Hf O O O Hf O O Hf Hf O O O O O O O O O O O Hf Hf O O O O O Hf O Hf Hf O Hf Hf O O O Hf O O O O O O O Hf O O O O O O O O O O O O O O W O O O O O O O O O O W W W W O W O Rb Rb", "tags": "011100111010010010100100011001100000111000110001110100000111101111111011211212222112122221111221122112222122121211212221211211122221121111121211111111111111111111111111111", "positions_angstrom": [[3.092, 1.121, 7.37], [0.39, 8.502, 11.198], [5.308, 5.989, 9.618], [5.89, 9.259, 10.671], [2.183, 6.984, 5.579], [3.866, 6.94, 7.619], [1.827, 2.19, 9.41], [10.25, 8.104, 9.756], [2.916, 0.714, 11.334], [9.058, 6.115, 8.288], [2.856, 9.808, 10.496], [5.565, 9.463, 7.212], [1.804, 0.98, 8.335], [0.091, 5.577, 10.211], [3.583, 2.873, 5.556], [0.832, 9.074, 6.217], [9.628, 1.542, 9.74], [8.568, 6.41, 6.778], [1.987, 10.096, 9.158], [7.041, 9.083, 7.773], [3.903, 4.361, 7.853], [10.37, 7.314, 12.201], [1.005, 6.893, 7.89], [4.42, 4.039, 6.339], [9.868, 6.897, 5.888], [5.884, 7.853, 11.492], [7.131, 1.433, 11.532], [9.535, 0.22, 5.209], [8.294, 2.97, 7.838], [0.689, 1.996, 11.78], [4.368, 9.408, 10.145], [8.001, 0.454, 5.742], [0.483, 0.132, 5.944], [3.167, 1.306, 5.765], [6.786, 10.088, 5.004], [8.024, 4.979, 6.155], [2.871, 5.021, 11.411], [6.844, 5.504, 11.766], [7.857, 4.258, 11.685], [7.524, 7.674, 7.019], [7.779, 2.079, 5.563], [0.487, 0.898, 7.391], [6.916, 9.078, 9.4], [9.253, 4.831, 12.43], [7.997, 10.326, 7.271], [5.934, 3.531, 6.545], [3.774, 6.914, 5.975], [8.371, 2.515, 9.352], [2.141, 2.106, 11.005], [2.031, 8.6, 11.228], [7.532, 3.424, 6.487], [4.215, 5.732, 12.006], [3.947, 5.738, 8.726], [5.308, 9.598, 5.614], [4.627, 8.132, 5.263], [0.841, 7.464, 6.366], [4.285, 0.281, 5.197], [7.08, 1.696, 9.915], [6.265, 0.048, 11.644], [10.392, 9.999, 11.464], [9.977, 1.029, 11.249], [4.343, 5.45, 5.511], [10.376, 6.657, 9.033], [5.539, 6.29, 11.213], [8.403, 3.884, 10.219], [1.521, 5.299, 12.281], [3.006, 3.392, 11.432], [2.788, 5.582, 9.867], [8.63, 1.148, 12.124], [1.712, 0.873, 5.132], [0.018, 5.722, 11.828], [6.966, 2.952, 12.206], [3.718, 3.091, 22.989], [6.622, 8.309, 19.628], [2.573, 1.274, 21.304], [8.918, 8.337, 24.944], [1.283, 8.326, 19.584], [10.215, 3.086, 24.572], [2.304, 8.339, 23.471], [4.967, 3.087, 24.574], [6.438, 10.087, 23.182], [6.562, 1.228, 19.68], [2.463, 3.135, 19.494], [8.967, 6.586, 22.986], [9.271, 10.071, 20.879], [8.918, 1.339, 24.944], [10.215, 6.586, 24.572], [10.216, 10.086, 24.573], [7.552, 1.337, 23.468], [1.419, 4.97, 19.55], [2.578, 8.397, 21.25], [3.956, 3.079, 20.86], [1.308, 8.7, 17.438], [8.967, 10.086, 22.987], [3.669, 8.34, 24.947], [6.557, 4.907, 19.643], [1.491, 4.866, 17.406], [3.668, 4.843, 24.948], [2.302, 4.84, 23.472], [3.995, 6.594, 20.858], [5.136, 8.321, 21.111], [0.859, 4.837, 24.994], [3.668, 1.34, 24.946], [8.918, 4.838, 24.945], [1.19, 6.589, 23.183], [9.158, 3.562, 16.364], [8.969, 3.087, 22.986], [6.112, 8.336, 24.992], [10.365, 1.413, 21.106], [6.44, 3.086, 23.183], [7.959, 3.096, 19.369], [4.966, 10.086, 24.573], [1.342, 1.32, 19.627], [7.874, 6.541, 19.42], [6.111, 1.336, 24.995], [6.621, 7.998, 17.441], [1.189, 3.087, 23.185], [1.19, 10.089, 23.184], [7.553, 4.837, 23.468], [7.807, 1.356, 21.326], [2.302, 1.338, 23.472], [9.256, 6.57, 20.843], [7.847, 8.317, 21.316], [7.552, 8.337, 23.469], [4.019, 10.057, 20.862], [2.576, 4.913, 21.315], [5.38, 6.575, 19.324], [3.718, 10.088, 22.988], [4.966, 6.586, 24.572], [6.439, 6.586, 23.182], [3.718, 6.59, 22.988], [7.834, 4.793, 21.331], [1.766, 1.288, 17.532], [0.86, 8.337, 24.996], [2.777, 10.178, 19.206], [5.087, 1.329, 21.115], [9.241, 3.082, 20.93], [5.094, 4.805, 21.084], [10.394, 4.745, 20.922], [0.86, 1.336, 24.996], [4.555, 1.306, 17.224], [6.111, 4.836, 24.994], [7.064, 1.81, 17.543], [10.359, 8.305, 21.107], [9.733, 7.11, 16.092], [2.041, 6.683, 15.411], [3.922, 3.84, 17.053], [5.595, 8.345, 14.892], [2.356, 4.005, 14.854], [7.915, 10.088, 19.411], [0.154, 6.63, 19.29], [5.158, 7.8, 16.453], [0.506, 9.136, 14.665], [4.44, 6.13, 16.186], [0.235, 10.099, 19.443], [3.954, 8.891, 17.223], [6.541, 4.536, 17.525], [9.576, 0.953, 17.075], [5.947, 3.113, 15.311], [2.868, 0.041, 15.451], [5.386, 3.021, 19.28], [2.654, 6.607, 19.338], [3.145, 0.207, 17.137], [0.736, 7.936, 15.886], [5.628, 3.065, 16.989], [2.749, 5.035, 16.163], [10.375, 2.847, 18.939], [8.969, 2.443, 17.665], [5.446, 10.051, 19.343], [0.583, 1.542, 14.765], [7.709, 5.619, 15.054]]}, "structure_after_r2SCAN": {"cell_angstrom": [10.5, 10.5, 30.0], "elements": "O Si O Si O O O O O O Si O Si O O O O Si O Si O O O Si O O Si O O O O Si Si Si O O Si O Si O O O O O O O Si Si Si O Si O Si Si O Si O O O O Si O Si Si O O O O O O Si O O Hf O O Hf Hf Hf Hf O Hf O O Hf O Hf Hf Hf Hf O Hf O O O Hf O O Hf Hf O O O O O O O O O O O Hf Hf O O O O O Hf O Hf Hf O Hf Hf O O O Hf O O O O O O O Hf O O O O O O O O O O O O O O W O O O O O O O O O O W W W W O W O Rb Rb", "tags": "011100111010010010100100011001100000111000110001110100000111101111111011211212222112122221111221122112222122121211212221211211122221121111121211111111111111111111111111111", "positions_angstrom": [[3.092, 1.121, 7.37], [0.408, 8.508, 11.181], [5.317, 5.996, 9.587], [5.891, 9.252, 10.664], [2.183, 6.984, 5.579], [3.866, 6.94, 7.619], [1.834, 2.194, 9.401], [10.238, 8.105, 9.755], [2.912, 0.706, 11.309], [9.058, 6.115, 8.288], [2.863, 9.799, 10.482], [5.565, 9.463, 7.212], [1.804, 0.98, 8.335], [0.11, 5.589, 10.208], [3.583, 2.873, 5.556], [0.832, 9.074, 6.217], [9.642, 1.512, 9.741], [8.568, 6.41, 6.778], [1.994, 10.09, 9.141], [7.041, 9.083, 7.773], [3.903, 4.361, 7.853], [10.398, 7.323, 12.205], [1.005, 6.893, 7.89], [4.42, 4.039, 6.339], [9.868, 6.897, 5.888], [5.892, 7.844, 11.48], [7.128, 1.427, 11.53], [9.535, 0.22, 5.209], [8.294, 2.97, 7.838], [0.691, 2.018, 11.77], [4.372, 9.396, 10.125], [8.001, 0.454, 5.742], [0.483, 0.132, 5.944], [3.167, 1.306, 5.765], [6.786, 10.088, 5.004], [8.024, 4.979, 6.155], [2.896, 5.015, 11.406], [6.892, 5.5, 11.685], [7.884, 4.24, 11.723], [7.524, 7.674, 7.019], [7.779, 2.079, 5.563], [0.487, 0.898, 7.391], [6.918, 9.068, 9.393], [9.288, 4.844, 12.44], [7.997, 10.326, 7.271], [5.934, 3.531, 6.545], [3.774, 6.914, 5.975], [8.395, 2.503, 9.36], [2.138, 2.098, 10.997], [2.047, 8.572, 11.19], [7.532, 3.424, 6.487], [4.25, 5.717, 11.966], [3.947, 5.738, 8.726], [5.308, 9.598, 5.614], [4.627, 8.132, 5.263], [0.841, 7.464, 6.366], [4.285, 0.281, 5.197], [7.088, 1.702, 9.909], [6.252, 0.048, 11.616], [10.428, 10.0, 11.461], [9.986, 1.026, 11.27], [4.343, 5.45, 5.511], [10.374, 6.661, 9.031], [5.574, 6.276, 11.184], [8.462, 3.843, 10.264], [1.538, 5.288, 12.277], [3.006, 3.381, 11.447], [2.789, 5.568, 9.862], [8.62, 1.112, 12.101], [1.712, 0.873, 5.132], [0.036, 5.723, 11.821], [6.974, 2.939, 12.212], [4.733, 4.444, 22.822], [7.622, 9.663, 19.46], [3.586, 2.626, 21.128], [9.934, 9.69, 24.776], [2.286, 9.705, 19.44], [11.23, 4.439, 24.405], [3.319, 9.691, 23.304], [5.982, 4.439, 24.406], [7.454, 11.439, 23.014], [7.543, 2.578, 19.533], [3.413, 4.497, 19.336], [9.983, 7.938, 22.819], [10.268, 11.431, 20.72], [9.933, 2.692, 24.776], [11.23, 7.938, 24.404], [11.232, 11.438, 24.405], [8.567, 2.689, 23.301], [2.431, 6.36, 19.391], [3.591, 9.759, 21.081], [4.936, 4.425, 20.687], [2.354, 10.185, 17.249], [9.982, 11.438, 22.819], [4.684, 9.692, 24.78], [7.555, 6.253, 19.463], [2.469, 6.245, 17.252], [4.684, 6.196, 24.781], [3.318, 6.192, 23.305], [5.008, 7.95, 20.688], [6.152, 9.673, 20.942], [1.875, 6.189, 24.827], [4.684, 2.692, 24.779], [9.934, 6.191, 24.777], [2.205, 7.941, 23.016], [10.142, 4.839, 16.171], [9.984, 4.44, 22.818], [7.127, 9.688, 24.825], [11.377, 2.774, 20.96], [7.456, 4.439, 23.016], [8.916, 4.43, 19.184], [5.982, 11.438, 24.406], [2.323, 2.675, 19.47], [8.875, 7.879, 19.245], [7.126, 2.689, 24.827], [7.637, 9.32, 17.254], [2.205, 4.44, 23.017], [2.205, 11.441, 23.016], [8.568, 6.189, 23.301], [8.817, 2.715, 21.154], [3.317, 2.691, 23.305], [10.26, 7.926, 20.671], [8.86, 9.665, 21.132], [8.567, 9.69, 23.302], [5.022, 11.415, 20.702], [3.588, 6.283, 21.138], [6.38, 7.927, 19.145], [4.733, 11.44, 22.821], [5.981, 7.938, 24.405], [7.454, 7.939, 23.014], [4.734, 7.942, 22.821], [8.838, 6.138, 21.149], [2.706, 2.626, 17.356], [1.876, 9.69, 24.829], [3.76, 11.539, 19.047], [6.096, 2.686, 20.97], [10.221, 4.427, 20.755], [6.098, 6.142, 20.889], [11.387, 6.086, 20.709], [1.876, 2.689, 24.829], [5.461, 2.616, 16.984], [7.126, 6.188, 24.827], [8.0, 3.117, 17.375], [11.371, 9.666, 20.954], [10.784, 8.448, 16.104], [3.04, 8.096, 15.285], [4.87, 5.178, 16.865], [6.582, 9.724, 14.724], [3.287, 5.422, 14.701], [8.908, 11.451, 19.249], [1.162, 8.018, 19.126], [6.16, 9.156, 16.282], [1.365, 10.399, 14.444], [5.448, 7.471, 16.01], [1.214, 11.456, 19.282], [4.977, 10.23, 17.088], [7.493, 5.84, 17.345], [10.492, 2.236, 16.869], [6.902, 4.419, 15.148], [3.752, 1.277, 15.28], [6.322, 4.333, 19.081], [3.667, 7.986, 19.161], [4.046, 1.502, 16.961], [1.724, 9.328, 15.756], [6.566, 4.363, 16.829], [3.733, 6.415, 16.017], [11.303, 4.103, 18.742], [9.91, 3.727, 17.476], [6.434, 11.405, 19.177], [1.532, 2.894, 14.618], [8.746, 6.975, 15.035]]}, "run_times": ["melt and quench of 2 cells with the learned potential PET-MAD, 64 runs (171 atoms): 2,789 to 5,677 s each on 4 vCPUs (AMD EPYC, Intel Xeon).", "r²SCAN relaxation, 128 runs (171 atoms): 146 to 1,477 s each on 16 vCPUs (AMD EPYC, Intel Xeon).", "HSE06 single point, 4 runs (171 atoms): 483 to 1,180 s each on 16 vCPUs (AMD EPYC, Intel Xeon)."]}